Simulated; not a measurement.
{"formula": "CaPdBi2", "space_group": "Cmcm", "property": "Bader charges", "method": {"name": "r²SCAN+rVV10, with Bader's analysis of the density", "program": "our DFT code", "known_error": "In our tests on over 100 crystals, our DFT code's and VASP's mean charges of an element differed by 0.01 e in the median, and by about 0.3 e at most, in perchlorates, where our DFT code's match a calculation with all the electrons."}, "notes": ["A Bader charge is not an oxidation state: in a salt it's usually smaller, and in an alloy it also counts how the atoms share the space.", "Our own script averages the atoms' charges, and gives any maximum of the density on a bond between two like atoms of a non-metal or metalloid to those atoms.", "Electrons between the atoms, as in an electride, count as an atom's unless the density has a maximum there.", "The values leave out spin–orbit coupling."], "caution": "The crystal's structure or ground state is in some doubt; see the notes after the results.", "structure": {"cell": {"a": 4.333, "b": 11.419, "c": 8.307}, "sites": [["Ca", "4c", 0, 0.0618, 0.25], ["Pd", "4c", 0, 0.7689, 0.25], ["Bi", "8f", 0, 0.364, 0.0434]], "relaxed_in": "r²SCAN+rVV10", "starting_structure": "a calculated one from the Alexandria database"}, "values": {"mean_charges_e": {"Ca": 1.39, "Pd": -0.7, "Bi": -0.35}, "mean_basin_volumes_Å3": {"Ca": 15.1, "Pd": 23.1, "Bi": 32.2}}, "ground_state": {"method": "r²SCAN+rVV10", "program": "our DFT code", "energy_above_hull_meV_per_atom": 78, "magnetic_order": "none"}, "notes_on_the_results": {"notes": ["The remaining notes are on the crystal's structure and ground state.", "Another structure of this formula, one from Alexandria in space group P4/nmm, lies 55 meV per atom below the crystal."]}, "run_times": {"this_property": ["Our DFT code, r²SCAN+rVV10 single point with Bader charges (8 atoms, 480 k-points): 12 s on 16 vCPUs (Intel Xeon)."]}}